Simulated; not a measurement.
{"formula": "BaRuSn4", "space_group": "I4/mcm", "property": "Mössbauer parameters", "of": {"nucleus": "119Sn"}, "method": {"name": "r²SCAN", "program": "dft", "known_error": "In our tests its isomer shifts missed 27 measured ones by 0.12 mm/s on average, and its splittings were typically a quarter off, and too large for tin(II)."}, "notes": ["The parameters are for atoms at rest. Velocities are for the γ ray of 23.87 keV. The splitting has the sign of eQVzz, for the excited level's tabulated quadrupole moment Q of −132 mb (Stone, IAEA, INDC(NDS)-0833, 2021).", "The isomer shift is against CaSnO₃ or SnO₂, from the density at the nucleus by a straight line that is fitted to the measured shifts of 27 sites. How well it ranks similar crystals hasn't been tested.", "Spin–orbit coupling is left out, which can move the gradients at and beside Sn. In our tests it moved some heavy elements' by next to nothing, and Bi's in Bi₂Se₃ by over half."], "structure": {"cell": {"a": 6.78, "c": 14.955}, "sites": [["Ba", "4c", 0, 0, 0], ["Ru", "4a", 0, 0, 0.25], ["Sn", "16l", 0.1591, 0.6591, 0.1709]], "relaxed_in": "r²SCAN", "starting_structure": "a guess, made by putting other elements into another crystal's structure, and relaxing or resizing it with learned potentials"}, "values": {"sites": {"Sn": {"isomer_shift_mm_per_s": 2.23, "quadrupole_splitting_mm_per_s": -1.36, "Vzz_1e21_V_per_m2": 16.0, "asymmetry": 0.38, "Vzz_axis": "at 82° to its shortest bond (to Ru)"}}}, "ground_state": {"method": "r²SCAN", "program": "dft", "energy_above_hull_meV_per_atom": 101, "magnetic_order": "none"}, "notes_on_the_results": {"notes": ["By Löwdin's projections, Sn's valence shell holds 1.47 s and 2.55 p electrons, of which the p orbital along the axis of Vzz holds 0.74 electrons, and the two across it 0.91 each on average. These counts move charge from anions to cations, so they compare only between sites with like neighbours, and to about 0.03 electron. In our tests an imbalance of under 0.2 electron followed the gradient poorly. In a few test crystals an s electron was worth about +3.6 mm/s of shift, and a p electron −0.4."]}, "run_times": {"this_property": ["r²SCAN single point with electric field gradients (12 atoms, 600 k-points): 18 s on 16 vCPUs (Intel Xeon).", "r²SCAN single point with electric field gradients (12 atoms, 256 k-points): 35 s on 4 vCPUs (Intel Xeon).", "r²SCAN single point (12 atoms, 256 k-points): 78 s on 4 vCPUs (Intel Xeon).", "Together these used 12 vCPU-minutes."]}}